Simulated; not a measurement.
{"formula": "Mg6Pd", "space_group": "Cmcm", "property": "relaxed structure and formation energy", "method": {"name": "r²SCAN", "program": "dft", "known_error": "On alloys and other crystals with few anions or none in our tests, it missed measured formation enthalpies by 0.05 eV per atom and volumes by 1.5% on average. Its competing phases and elements may have used any of our builds. Put on one zero, their energies agreed within 0.13 meV per atom in nine of ten, but about one magnetic run in fifty ended in another state."}, "notes": ["A learned potential took the relaxation's first steps, and DFT finished it. No distortion of lower symmetry was looked for, except any that an order of spins or orbitals brings, so the crystal may be unstable against one.", "The hull is built from a list of measured and predicted phases of these elements, in the same method. Most of those were relaxed by a learned potential and then loosely by DFT, which in a few left the potential's cell as it was.", "In our tests the cohesive energies of 22 transition metals missed by 0.4 eV per atom on average, and a compound carries its elements' errors in proportion.", "The states at the Fermi level are averaged over about 0.1 eV.", "A label such as Mg1 counts that element's sites, in the structure's order.", "The formation energy is relative to hcp Mg and fcc Pd (ferromagnetic in r²SCAN, unlike the real metal; the moments lower that metal by about 10 meV per Pd atom).", "Our list of phases has no other structure of this formula, so none was compared."], "values": {"formation_energy_eV_per_atom": -0.24, "energy_above_hull_meV_per_atom": 6, "cohesive_energy_eV_per_atom": 2.29, "band_gap_eV": 0.0, "states_at_fermi_level_per_eV_per_atom": 0.35, "unenhanced_sommerfeld_coefficient_mJ_per_K2_per_mol_of_atoms": 0.83, "density_g_per_cm3": 2.89, "volume_Å3_per_atom": 20.68, "magnetic_order": "none", "dimensions_of_bonding": 3, "is_polar": false, "nearest_neighbours_Å": {"Mg–Pd": 2.71}, "neighbours": {"Mg1": "2 Pd at 2.77 Å and 9 Mg at 2.96 to 3.17 Å", "Mg2": "1 Pd at 2.71 Å and 12 Mg at 2.89 to 3.51 Å", "Mg3": "2 Pd at 2.84 and 2.98 Å and 11 Mg at 3.03 to 3.51 Å", "Pd": "10 Mg at 2.71 to 2.98 Å"}, "lowest_mixture_of_other_formulas": [{"formula": "Mg26Pd7", "space_group": "Fm-3", "share_of_atoms": 0.673, "formation_energy_eV_per_atom": -0.366, "structure_is_by_analogy": true}, {"formula": "Mg", "share_of_atoms": 0.327}], "energy_above_that_mixture_meV_per_atom": 6}, "measured": ["Measured on Mg6Pd (Mg6Pd intermetallic, F-43m): formation enthalpy -189 kJ/mol (solution calorimetry in liquid Sn)."], "structure": {"cell": {"a": 8.455, "b": 7.361, "c": 9.305}, "sites": [["Mg", "8e", 0.1752, 0, 0], ["Mg", "8f", 0, 0.3372, 0.0872], ["Mg", "8g", 0.1829, 0.7083, 0.25], ["Pd", "4c", 0, 0.0319, 0.25]], "relaxed_in": "r²SCAN", "before_relaxation": {"source": "a calculated one from the Alexandria database", "space_group": "Cmcm", "cell": {"a": 8.45, "b": 7.275, "c": 9.59}, "sites": [["Mg", "8e", 0.174, 0, 0], ["Mg", "8f", 0, 0.3435, 0.0929], ["Mg", "8g", 0.1834, 0.7069, 0.25], ["Pd", "4c", 0, 0.0333, 0.25]]}}, "notes_on_the_results": {"notes": ["The relaxed crystal is itself among the listed phases, one from Alexandria.", "No moments survive from a start with parallel spins."]}, "run_times": {"relaxation_and_ground_state": ["The learned potential PET-MAD, first guess at the structure, which DFT may not use (14 atoms): 13 s on 4 vCPUs (AMD EPYC).", "r²SCAN single point, 2 runs (14 atoms): 12 s (144 k-points, light settings) and 18 s (32 k-points, spin-polarised) on 4 vCPUs (AMD EPYC).", "r²SCAN single point, 2 runs (14 atoms): 8 s (294 k-points) and 8 s (144 k-points, spin-polarised, light settings) on 16 vCPUs (AMD EPYC).", "r²SCAN relaxation, 2 runs (14 atoms): 13 s (144 k-points, 5 steps) and 14 s (294 k-points, 4 steps) on 16 vCPUs (AMD EPYC).", "r²SCAN single point with band energies (14 atoms, 192 k-points, bands at 145 k-points): 17 s on 16 vCPUs (AMD EPYC).", "Together these used 19 vCPU-minutes."]}}